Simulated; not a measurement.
{"material": "amorphous In₈₆Zn₁₄ oxide", "family": "amorphous oxide semiconductors", "design": {"base": "In", "second": "Zn", "second_percent": 14, "third": null, "third_percent": 0, "fourth": null, "fourth_percent": 0}, "nominal_atomic_percent": {"In": 35.39, "O": 58.85, "Zn": 5.76}, "method": "One cell of this glass, which learned potentials quenched from the melt and DFT then relaxed. One cell's values scatter about the glass's. Springs kept the hot anions from pairing. So fast a quench leaves more disorder than a real glass has, and the composition may really crystallise or unmix. VASP then calculated the cells in r²SCAN+rVV10 at one k-point, without spin. A cell counts as relaxed if no force is over 0.15 eV/Å. A learned potential proposes how the ions follow a strain or a field, and directions in which it slides are pinned. That can leave one cell's modulus a fifth too high. The moduli are Voigt's averages, an upper bound. Neighbours are counted within 1.32 times the cation's usual distance to its three nearest anions, and their means are over the cations. The mean bond length averages each kind of bond's median. The formation energy is from the elements' crystals and molecules, whose runs had their own cutoff and k-meshes, with no correction. The electrons' responses are plain r²SCAN's. The spectrum is of independent electrons on a finer mesh, with the empty bands raised by HSE06's shift. Tauc's line is fitted where α is 30,000 to 200,000 per cm, and no gap is given where it ends well below the cells' lowest transitions. The index is at 633 nm, from ε∞ in a finite field, with that spectrum's dispersion.", "check_against_measurements": {"summary": "Against measurements on dense films and bulk glasses of oxides and oxynitrides, this method's mean error, and its root-mean-square error in a change, were: density 1% low and 5% (45 cases); Young's modulus 18% low and 21% (29 cases); index 1% high and 3% (34 cases); dielectric constant κ 3% low and 37% (76 cases); Tauc gap 13% low and 23% (31 cases, and 1 with no value). Over amorphous materials of all sorts, they were 1% high and 2% for 50 bond lengths, and 1% high and 13% for 53 coordination numbers. No formation energy or thermal conductivity was compared.", "properties": {"density": {"bar": "met", "least_change_taken_as_resolved": "12%"}, "Young's modulus": {"bar": "missed, with an error in a change of 21% (23% among films), against a bar of 11% and 64% for predicting no change", "least_change_taken_as_resolved": "26%"}, "refractive index": {"bar": "missed, with an error in a change of 4.1% among films, against a bar of 3.5% and 19% for predicting no change", "least_change_taken_as_resolved": "7%"}, "dielectric constant κ": {"bar": "missed, with an error in a change of 37% (45% among films), against a bar of 15% and 90% for predicting no change", "least_change_taken_as_resolved": "57%"}, "mean bond length": {"bar": "missed, with an error in a change of 2.7% among films, against a bar of 2% and 22% for predicting no change", "least_change_taken_as_resolved": "4%"}, "mean coordination number": {"bar": "missed, with an error in a change of 13% (15% among films), against a bar of 10% and 69% for predicting no change", "least_change_taken_as_resolved": "17%"}}}, "atoms_in_the_cell": {"In": 36, "O": 59, "Zn": 5}, "density_g_per_cm3": 6.925, "youngs_modulus_gpa": 104.188, "mean_coordination": 5.585, "mean_bond_length_angstrom": 2.157, "formation_energy_ev_per_atom": -1.746, "bulk_modulus_gpa": 115.113, "shear_modulus_gpa": 38.612, "failures": [], "structure_from_the_learned_potential": {"cubic_cell_side_angstrom": 10.934, "positions_angstrom": {"In": [[10.833, 2.648, 2.183], [0.124, 7.777, 9.941], [1.309, 0.587, 10.212], [6.553, 0.868, 8.029], [9.735, 1.848, 7.767], [3.023, 8.796, 10.395], [9.094, 3.178, 4.96], [1.863, 6.134, 2.051], [8.935, 9.751, 8.429], [5.091, 7.387, 2.534], [8.996, 7.913, 2.993], [10.35, 4.486, 10.437], [6.542, 9.346, 5.181], [6.393, 7.807, 7.952], [4.45, 3.929, 2.518], [9.526, 10.769, 4.566], [2.945, 2.364, 7.654], [2.625, 3.976, 10.676], [7.111, 5.637, 5.107], [3.268, 0.76, 2.387], [10.513, 7.927, 6.208], [2.276, 5.942, 7.819], [7.52, 4.541, 2.183], [9.65, 10.451, 0.922], [4.939, 6.238, 10.339], [6.318, 9.76, 0.253], [1.458, 9.04, 2.616], [7.197, 4.157, 7.987], [1.653, 3.052, 4.816], [6.693, 1.035, 2.721], [5.771, 2.537, 5.396], [4.892, 1.699, 10.709], [3.906, 5.237, 5.276], [8.172, 2.203, 10.674], [7.92, 7.021, 10.747], [1.207, 10.681, 7.081]], "O": [[10.666, 4.015, 3.818], [2.315, 10.467, 0.786], [10.411, 9.865, 2.759], [3.701, 5.413, 1.095], [9.788, 7.907, 8.142], [1.893, 7.578, 9.029], [9.042, 3.488, 9.097], [2.499, 4.073, 6.607], [7.226, 3.514, 4.125], [3.551, 2.584, 1.192], [9.053, 3.635, 1.035], [1.603, 1.887, 3.098], [4.822, 1.52, 7.003], [3.683, 5.008, 9.225], [3.096, 7.613, 3.217], [7.398, 8.717, 9.65], [8.623, 4.898, 6.481], [5.341, 10.846, 9.52], [8.359, 5.977, 3.432], [6.507, 6.036, 0.984], [8.388, 8.669, 1.131], [6.57, 7.394, 5.995], [7.092, 9.853, 7.25], [5.165, 0.245, 1.331], [7.669, 2.266, 6.789], [2.753, 10.202, 3.739], [6.393, 2.634, 9.52], [7.443, 0.182, 4.487], [2.52, 10.273, 8.768], [2.223, 5.007, 3.81], [4.489, 9.589, 6.054], [6.574, 8.612, 3.223], [5.761, 4.495, 6.413], [4.817, 8.194, 0.573], [0.2, 7.222, 3.147], [7.773, 0.471, 0.922], [4.575, 8.007, 8.916], [4.962, 1.066, 3.924], [6.245, 2.925, 1.64], [0.966, 4.342, 0.944], [9.052, 8.7, 4.956], [0.716, 4.772, 8.849], [10.001, 10.825, 6.704], [10.609, 1.412, 0.445], [10.575, 9.836, 10.064], [3.006, 2.118, 9.694], [0.756, 1.4, 8.399], [8.483, 0.735, 9.099], [0.481, 6.097, 6.253], [10.696, 2.945, 6.281], [6.788, 5.994, 9.106], [5.367, 5.596, 3.624], [4.013, 3.313, 4.459], [3.412, 6.867, 6.326], [1.536, 7.841, 0.775], [9.459, 1.622, 3.511], [9.835, 6.421, 10.876], [2.251, 1.231, 6.002], [1.258, 9.063, 5.83]], "Zn": [[3.749, 0.246, 5.213], [0.398, 5.721, 4.363], [10.475, 4.709, 7.243], [3.036, 8.39, 5.168], [4.249, 9.797, 7.98]]}}, "structure_relaxed_by_dft": {"cubic_cell_side_angstrom": 10.902, "positions_angstrom": {"In": [[10.8, 2.657, 2.17], [0.118, 7.782, 9.931], [1.317, 0.6, 10.18], [6.523, 0.876, 7.998], [9.706, 1.832, 7.736], [3.004, 8.776, 10.41], [9.063, 3.181, 4.939], [1.835, 6.118, 2.041], [8.905, 9.724, 8.406], [5.078, 7.368, 2.519], [8.97, 7.887, 2.994], [10.324, 4.458, 10.412], [6.53, 9.328, 5.156], [6.355, 7.794, 7.919], [4.384, 3.925, 2.494], [9.495, 10.758, 4.549], [2.925, 2.373, 7.636], [2.566, 3.978, 10.591], [7.092, 5.624, 5.083], [3.265, 0.762, 2.389], [10.469, 7.885, 6.171], [2.299, 5.91, 7.8], [7.462, 4.534, 2.16], [9.64, 10.44, 0.929], [4.911, 6.213, 10.285], [6.279, 9.755, 0.238], [1.451, 9.019, 2.664], [7.184, 4.158, 7.954], [1.648, 3.025, 4.801], [6.697, 1.068, 2.711], [5.75, 2.527, 5.37], [4.874, 1.736, 10.688], [3.9, 5.222, 5.248], [8.147, 2.204, 10.632], [7.895, 7.004, 10.71], [1.199, 10.646, 7.055]], "O": [[10.639, 4.007, 3.811], [2.304, 10.453, 0.801], [10.397, 9.873, 2.775], [3.654, 5.41, 1.051], [9.775, 7.88, 8.124], [1.92, 7.44, 9.122], [9.035, 3.5, 9.034], [2.491, 4.071, 6.573], [7.195, 3.476, 4.073], [3.485, 2.586, 1.184], [9.003, 3.636, 1.025], [1.569, 1.84, 3.098], [4.793, 1.523, 6.98], [3.732, 4.93, 9.155], [3.095, 7.566, 3.222], [7.37, 8.706, 9.625], [8.62, 4.891, 6.446], [5.303, 10.837, 9.487], [8.33, 5.951, 3.41], [6.466, 6.027, 0.969], [8.445, 8.628, 1.115], [6.541, 7.374, 5.964], [7.078, 9.834, 7.223], [5.147, 0.267, 1.328], [7.648, 2.262, 6.747], [2.783, 10.158, 3.747], [6.377, 2.648, 9.479], [7.423, 0.19, 4.473], [2.473, 10.196, 8.756], [2.231, 4.976, 3.775], [4.494, 9.565, 6.061], [6.579, 8.585, 3.195], [5.751, 4.482, 6.376], [4.798, 8.191, 0.581], [0.191, 7.214, 3.215], [7.753, 0.473, 0.913], [4.552, 7.974, 8.906], [4.965, 1.055, 3.908], [6.191, 2.923, 1.581], [0.948, 4.327, 0.971], [8.998, 8.682, 4.952], [0.827, 4.628, 8.889], [9.97, 10.793, 6.676], [10.575, 1.448, 0.414], [10.55, 9.838, 10.018], [2.993, 2.096, 9.665], [0.756, 1.405, 8.367], [8.446, 0.742, 9.071], [0.501, 6.068, 6.303], [10.676, 2.916, 6.249], [6.78, 5.98, 9.062], [5.358, 5.562, 3.589], [3.986, 3.284, 4.438], [3.435, 6.85, 6.322], [1.48, 7.848, 0.823], [9.393, 1.633, 3.459], [9.805, 6.383, 10.805], [2.24, 1.225, 5.987], [1.255, 9.016, 5.817]], "Zn": [[3.756, 0.258, 5.223], [0.427, 5.69, 4.399], [10.482, 4.649, 7.257], [3.055, 8.373, 5.161], [4.228, 9.784, 7.984]]}}, "run_times": ["melt and quench on the learned potential PET-MAD-S 1.6 (with VASP's single points, to correct its pressure), 5 runs (100 to 102 atoms): 2,773 to 7,014 s each on 16 vCPUs (AMD EPYC, Intel Xeon).", "r²SCAN+rVV10 relaxation in VASP, 6 runs (100 to 102 atoms): 950 to 3,355 s each on 16 vCPUs (AMD EPYC, Intel Xeon).", "r²SCAN response to a field in VASP, 4 runs (102 atoms): 1,815 to 4,184 s each on 16 vCPUs (AMD EPYC, Intel Xeon).", "r²SCAN+rVV10 force constants in VASP, 4 runs (102 atoms): 1,377 to 1,902 s each on 16 vCPUs (AMD EPYC, Intel Xeon).", "r²SCAN+rVV10 elastic constants in VASP, 6 runs (100 to 102 atoms): 2,341 to 4,220 s each on 16 vCPUs (AMD EPYC, Intel Xeon).", "HSE06 levels in VASP, 4 runs (102 atoms): 290 to 460 s each on 16 vCPUs (AMD EPYC).", "r²SCAN optical spectrum in VASP, 4 runs (102 atoms): 1,459 to 2,633 s each on 16 vCPUs (AMD EPYC).", "melt and quench on the learned potential PET-MAD-S 1.6 (102 atoms): 2,535 s on 16 vCPUs (Intel Xeon)."]}